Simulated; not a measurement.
{"formula": "Ca3Fe2Ge3O12", "space_group": "Ia-3d", "property": "magnetic ground state among collinear orders", "method": {"name": "r²SCAN+U (U = 2.5 eV on Fe)", "program": "dft", "known_error": "On oxides and halides with a U in our tests, it told rightly whether a magnet has a net moment or is an antiferromagnet in 158 of 184, missed measured ordered moments by 0.3 μB on average, and gave an order to 10 of 11 that really have none. Its competing phases and elements may have used any of our builds. Put on one zero, their energies agreed within 0.13 meV per atom in nine of ten, but about one magnetic run in fifty ended in another state."}, "notes": ["The moments are spins alone, and a site's is that within a sphere whose radius is about 0.4 of its atom's shortest bond.", "In our tests on oxides, the gap in r²SCAN with a U missed measured ones by 0.5 eV on average, and was about as often too wide as too narrow."], "caution": "Some of these results are doubtful; see the notes after them.", "values": {"magnetic_order": "antiferromagnetic", "kind_of_order_is_decided_in_this_method": true, "net_moment_μB_per_formula_unit": 0.0, "site_moments_μB": {"Fe": [4.06, -4.06], "O": [0.08, -0.08]}, "list_of_orders": [{"order": "the ground state's order (spins opposed in half of the Fe–Fe pairs at 5.34 Å and all at 6.17 Å)", "energy_meV_per_magnetic_atom": -8.3}, {"order": "spins opposed in half of the Fe–Fe pairs at 5.34 Å and 2/3 at 6.17 Å", "energy_meV_per_magnetic_atom": -7.8}, {"order": "spins opposed in 5/8 of the Fe–Fe pairs at 5.34 Å and half at 6.17 Å", "energy_meV_per_magnetic_atom": -7.3}, {"order": "spins opposed in half of the Fe–Fe pairs at 5.34 Å and 7/12 at 6.17 Å", "energy_meV_per_magnetic_atom": -6.7}, {"order": "spins opposed in all of the Fe–Fe pairs at 5.34 Å and none at 6.17 Å", "energy_meV_per_magnetic_atom": -5.6}, {"order": "parallel spins", "energy_meV_per_magnetic_atom": 0}]}, "structure": {"cell": {"a": 12.339}, "sites": [["Ca", "24c", 0.125, 0, 0.25], ["Fe", "16a", 0, 0, 0], ["Ge", "24d", 0.375, 0, 0.25], ["O", "96h", 0.0341, 0.9485, 0.8477]], "relaxed_in": "r²SCAN+U (U = 2.5 eV on Fe)", "starting_structure": "a measured one from the Crystallography Open Database"}, "ground_state": {"method": "r²SCAN+U", "program": "dft", "energy_above_hull_meV_per_atom": 0}, "notes_on_the_results": {"notes": ["By their coarse meshes of k-points, the list's energies can be several meV off.", "Spins are opposed in half of the Fe–Fe pairs at 5.34 Å and in all at 6.17 Å. The spins form (111) layers 1.8 Å apart, two up and two down.", "This is the lowest state found from 16 collinear starts. The list's distances and energies, per Fe, are from rougher runs with fewer k-points, on the structure relaxed from parallel spins. With the full k-points, and relaxed only where that promised a gain, this state lies 8.2 meV per Fe below parallel spins. Relaxing this order promised next to no gain, so its structure is the one to which the parallel start relaxed. The list leaves out further states, from −5.6 up."]}}